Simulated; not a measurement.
{"formula": "CaBi2Ta2O9", "space_group": "Cmc2_1", "property": "point defect", "of": {"defect": "Ta vacancy"}, "method": {"name": "r²SCAN supercell at one k-point, searched from several starting structures in PBEsol, corrected for its size, and set against HSE06's band edges", "program": "VASP 6.6.1, with our DFT code for the band edges and the permittivity, and pydefect 0.10.1 for the correction", "known_error": "This sort of defect wasn't checked systematically, but donors' levels deeper than 0.1 eV were 0.4 eV from measured ones on average, and anion vacancies' 0.6 eV; formation energies were 0.5 eV off for Schottky and Frenkel pairs, nearly all in halides, and a like calculation of neutral oxygen vacancies was 0.8 eV off."}, "notes": ["Charges from +3 to −5 were calculated, in a supercell of 112 atoms whose images lie 11.0 Å apart. There, at one mean-value k-point, away from Γ, VASP relaxed 86 defect structures with PBEsol, and then, with r²SCAN, the best at each charge that the defect held. A relaxation stops, often at its first step in the second functional, once it is predicted to gain under 4 meV more in the first or 8 meV in the second, and that gain is counted. One that runs out of steps may have up to 50 meV left. The size correction (after Kumagai and Oba) uses a static permittivity of 55 to 68 by axis.", "The remaining notes are on the crystal's structure and ground state.", "With spin–orbit coupling a gap in r²SCAN is usually too narrow, so it needn't be nearer the real one than the gap without."], "caution": "Some of these results are doubtful; see the notes after them.", "structure": {"cell": {"a": 25.101, "b": 5.435, "c": 5.491}, "sites": [["Ca", "4a", 0, 0.2447, 0], ["Bi", "8b", 0.1989, 0.2213, 0.0418], ["Ta", "8b", 0.0815, 0.2525, 0.4659], ["O", "4a", 0, 0.3274, 0.4297], ["O", "8b", 0.0615, 0.0371, 0.7342], ["O", "8b", 0.0858, 0.4483, 0.1515], ["O", "8b", 0.1543, 0.1722, 0.4522], ["O", "8b", 0.251, 0.484, 0.2635]], "relaxed_in": "r²SCAN", "starting_structure": "a measured one from the Crystallography Open Database"}, "values": {"host_band_gap_eV": 4.25, "stable_charges": null, "transition_levels": [{"charges": "+3/+1", "above_valence_band_eV": null, "below_conduction_band_eV": null}, {"charges": "+1/0", "above_valence_band_eV": null, "below_conduction_band_eV": null}, {"charges": "0/-1", "above_valence_band_eV": 1.32, "below_conduction_band_eV": 2.93}, {"charges": "-1/-2", "above_valence_band_eV": 1.61, "below_conduction_band_eV": 2.64}, {"charges": "-2/-3", "above_valence_band_eV": null, "below_conduction_band_eV": null}, {"charges": "-3/-5", "above_valence_band_eV": null, "below_conduction_band_eV": null}], "formation_energy_with_fermi_level_at_valence_band_top_eV": {"+3": 3.2, "+2": 4.17, "+1": null, "0": 6.09, "-1": 7.41, "-2": 9.02, "-3": null, "-5": 14.5}, "formation_energy_with_fermi_level_in_mid_gap_eV": null, "growth_for_these_energies": {"favours_the_defect": "most", "chemical_potentials_from_elements_at_0_K_eV": {"Ta": -8.94}, "in_equilibrium_with": ["O₂ gas at 1000 K and 1 bar", "solid CaBi₂O₄ from the Materials Project"]}, "opposite_growth": {"chemical_potentials_from_elements_at_0_K_eV": {"Ta": -5.38}, "in_equilibrium_with": ["elemental Bi", "solid BiTaO₄ from the Materials Project", "solid CaTa₂O₆ from the Materials Project"], "adds_to_formation_energy_eV": 3.56}, "unpaired_electrons": {"+3": 0, "+1": 0, "0": 1, "-1": 2, "-2": 1, "-3": 0, "-5": 0}}, "ground_state": {"method": "r²SCAN", "program": "our DFT code", "energy_above_hull_meV_per_atom": 0, "magnetic_order": "none"}, "notes_on_the_results": {"notes": ["Aligned by the mean electrostatic potential, HSE06's valence-band top lies 0.54 eV below r²SCAN's, and its conduction-band bottom 0.28 eV above r²SCAN's, whose gap is 3.43 eV with the supercell's settings. These values leave out spin–orbit coupling, which narrows the ground state's gap by 0.15 eV. Unless it is said below, a deep level stays put while those edges move, so its depth changes by that edge's shift.", "At a charge of −5, its 6 nearest O (at first 1.88 to 2.10 Å away) move about 0.25 Å outwards. At a charge of −2, with one unpaired electron and 88% of the atoms' spin on two O, one O atom nearby moves 1.7 Å, and then has 1 O at 1.36 Å. At a charge of −1, with two unpaired electrons and 90% of the atoms' spin on two O, one O atom nearby moves 1.4 Å, and then has 1 O at 1.23 Å. At a charge of 0, with one unpaired electron and 89% of the atoms' spin on three O, one O atom nearby moves 1.7 Å, and then has 2 O at 1.33 to 1.41 Å. At a charge of +3, one O atom nearby moves 1.6 Å, and then has 1 O at 1.28 Å, while one other O atom moves 1.5 Å, and 4 atoms have between them formed 2 O–O bonds of 1.28 to 1.34 Å.", "At a charge of −3 it or the atoms near it can rearrange, but the best such structure that was found misses being stable by 0.16 eV where it comes nearest: one O atom nearby moves 2.6 Å, into the empty site, and then has 1 O at 1.47 Å.", "The following capture's numbers are only for information, and aren't settled, since the energy of one of its two charges isn't. At a charge of −2 the defect can capture an electron from the conduction-band bottom, which frees 2.26 eV. The atoms then move, by 6.8 amu^½ Å in mass-weighted distance, and give 1.39 eV to phonons, so the emission peaks at 0.87 eV. Of that relaxation, 0.31 eV is the correction for the cell's size, mostly for the ions' polarisation beyond it. The motion and its forces are only those within the cell. By the forces that set off that motion, the phonons' mean energy is 68 meV, and so the Huang–Rhys factor is 20. That makes the band 0.72 eV wide at half its height in the cold, and 0.78 eV at 300 K. The two states' parabolas cross 0.14 eV up, which is the classical barrier to capture without light. Any error in HSE06's gap passes into these energies. This capture is at the level (−2/−3), 1.99 eV above the valence-band top and 2.26 eV below the conduction-band bottom. That isn't among the levels above, since the state at a charge of −3 misses being stable by 0.16 eV where it comes nearest. In that state, one O atom nearby moves 2.6 Å, into the empty site, and then has 1 O at 1.47 Å.", "At a charge of −3 or above, the vacancy's holes can bond the anions around it in many ways. So further starting structures brought those anions together, or moved one towards the empty site. The most promising new structures, if any, were also relaxed in r²SCAN, and count where it finds them clearly lower. A still lower one isn't ruled out. At a charge of −5 the correction for the cell's size is 1.3 eV. It takes the charge as a point, and hasn't been tested here at so high a charge, so what rests on that state is less sure than usual.", "The closed shell at a charge of +1 came out unstable beside a stable open one, from whose structure it wasn't started. So a lower form or spin of it may have been missed, and its energy and levels aren't settled. The closed shell at a charge of −3 came out unstable beside a stable open one, from whose structure it wasn't started. So a lower form or spin of it may have been missed, and its energy and levels aren't settled. That charge may be the lowest in mid-gap, so the energy there isn't settled. With the Fermi level at the valence-band top, Bi on Ta's site and a distant vacancy of Bi together cost 1.4 eV less, so there this vacancy may turn into such a pair.", "These numbers aren't settled, and are only for information. The charges that came out stable are +3, 0, −1, −2 and −5. With the Fermi level at the valence-band top, the formation energy came out at 5.42 eV at a charge of +1 and 11.01 eV at −3. Counted from the valence-band top, the runs put the level (+3/0) at 0.96 eV and the level (−2/−5) at 1.82 eV. In mid-gap the formation energy came out at 3.87 eV.", "With the Fermi level at the valence-band top, the formation energy is 12.87 eV at a charge of −4. By these runs that charge is never stable.", "O₂ is taken as no richer than at 1000 K and 1 bar, and all else is at 0 K. With the Fermi level less than 1.35 eV below the conduction-band bottom its energy is below zero, so it would form until it had pushed the Fermi level back.", "Its structure at a charge of +1 isn't described here, and may differ by bonds that are broken or made. Each charge's spin was chosen at a k-point that splits degenerate levels, and in PBEsol unless another came close there, so a higher one may be the true one. Only the nearest neighbours are listed, so longer bonds may be left out. In such a compound of Bi and Ta, HSE06's gap may be too wide as well as too narrow, and the levels' depths err with it. The edges' error also passes into the formation energies of charged states, and of those with a shallow or localised carrier.", "The remaining notes are on the crystal's structure and ground state.", "Learned potentials relaxed some other structures of this formula and put them higher, and DFT didn't calculate them, so one may still be lower.", "Without spin–orbit coupling, a wide gap in r²SCAN of an oxide of Bi is typically within about 10% of the measured edge of absorption."]}, "run_times": {"this_property": ["Our DFT code, r²SCAN single point (28 atoms, 36 k-points): 22 s on 4 vCPUs (AMD EPYC).", "Our DFT code, HSE06 single point with band energies (28 atoms, 20 k-points, bands at 2 k-points): 2.3 min on 16 vCPUs (AMD EPYC).", "Our DFT code, r²SCAN single point with band energies (28 atoms, 72 k-points, bands at 4 k-points): 21 s on 16 vCPUs (AMD EPYC).", "Our DFT code, r²SCAN DFPT Γ-point phonons, permittivity and Born charges with their ground state (28 atoms, 36 k-points, further k-points of its own for the field's response): 5.5 min on 4 vCPUs (Intel Xeon 6975P-C).", "Our DFT code, r²SCAN DFPT Γ-point phonons with their ground state (28 atoms, 100 k-points): 2.7 min on 16 vCPUs (AMD EPYC).", "pydefect, finite-size charge corrections, 104 runs: 2 to 6 s each on 4 vCPUs (AMD EPYC), summing to 4.5 min.", "Its runs, timed or not, include those on the perfect crystal, and any on an element, but not those behind its hull of competing phases."]}}